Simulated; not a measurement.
{"formula": "CaB3O5(OH)", "space_group": "Pna2_1", "property": "effective masses", "method": {"name": "r²SCAN without spin–orbit coupling or phonons, as the bare bands' conductivity masses, averaged over each edge's carriers at 300 K", "program": "The DFT code and BoltzTraP2 26.3.1", "known_error": "We have no test on bands as narrow as its holes', whose masses depend strongly on the functional, and whose real carriers often hop as small polarons, while in our tests the electrons' masses of 12 semiconductors were 8% off HSE06's."}, "notes": ["A carrier's mass is the harmonic mean over directions.", "The distance to the next band is the least at one k-point, among the states within 0.1 eV of the edge.", "Coordinates of k are in the reciprocal axes of the conventional cell.", "The remaining notes are on the crystal's structure and ground state.", "The gap in r²SCAN is typically 20 to 30% too narrow, by our tests."], "values": {"electron_mass_mₑ": 0.68, "electron_masses_by_direction_mₑ": {"along c": 0.65, "along b": 0.66, "along a": 0.72}, "electron_density_of_states_mass_mₑ": 0.66, "effective_density_of_conduction_states_at_300_K_per_cm3": 1.4e+19, "conduction_bottom_at": "Γ", "distance_to_the_next_conduction_band_eV": 0.36, "hole_mass_mₑ": 9.0, "hole_masses_by_direction_mₑ": {"along c": 5.6, "along b": 11, "along a": 17}, "hole_density_of_states_mass_mₑ": 10, "effective_density_of_valence_states_at_300_K_per_cm3": 8.1e+20, "valence_top_at": "near k = (0.44, 0.5, 0.1)", "distance_to_the_next_valence_band_eV": 0.0}, "structure": {"cell": {"a": 13.479, "b": 6.949, "c": 4.387}, "sites": [["Ca", "4a", 0.0949, 0.205, 0], ["H", "4a", 0.0462, 0.483, 0.4731], ["B", "4a", 0.0716, 0.7128, 0.0333], ["B", "4a", 0.1439, 0.8444, 0.5529], ["B", "4a", 0.2309, 0.5946, 0.8373], ["O", "4a", 0.0319, 0.3463, 0.4561], ["O", "4a", 0.0699, 0.7551, 0.3569], ["O", "4a", 0.0966, 0.8801, 0.848], ["O", "4a", 0.1429, 0.5497, 0.9753], ["O", "4a", 0.1774, 0.0278, 0.4202], ["O", "4a", 0.2325, 0.7216, 0.5982]], "relaxed_in": "r²SCAN", "starting_structure": "a calculated one from the Materials Project"}, "ground_state": {"method": "r²SCAN", "program": "dft", "energy_above_hull_meV_per_atom": 0, "magnetic_order": "none"}, "run_times": {"this_property": ["r²SCAN single point with band energies, 4 runs (44 atoms, 24 k-points): from 25 s (bands at 36 k-points) to 3.3 min (bands at 320 k-points) on 16 vCPUs, summing to 5.6 min.", "r²SCAN single point with band energies, 2 runs (44 atoms, 24 k-points): 4 s (bands at 47 k-points) and 4 s (bands at 134 k-points) on one H100 GPU.", "r²SCAN single point with band energies (44 atoms, 24 k-points, bands at 1 k-point): 25 s on 4 vCPUs (Intel Xeon Platinum 8488C).", "BoltzTraP2, band interpolation and Boltzmann transport (44 atoms, 10 bands, 325 irreducible k-points): 14 s on 4 vCPUs (Intel Xeon).", "Together these used 92 vCPU-minutes and 8 s of an H100."]}}